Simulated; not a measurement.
{"formula": "Tl3Bi2ScTe6", "space_group": "C2/m", "property": "refractive index and optical absorption", "method": {"name": "r²SCAN+rVV10 by independent particles, moved to HSE06's gap, without excitons, local fields, phonons or spin–orbit coupling", "program": "dft", "known_error": "In our test on PbTe, whose gap spin–orbit coupling nearly closes, this method falsely made it a solar cell of 28% efficiency."}, "notes": ["If p, d or f levels of Tl, Bi and Te form a band edge, spin–orbit coupling mixes them, which can brighten a weak or forbidden transition, though not one that parity forbids, and can shrink the spread between polarisations.", "The onsets share the error of HSE06's gap. In our tests on 56 compounds of Tl, Pb or Bi, HSE06 without spin–orbit coupling missed the measured gap by 0.5 eV on average, and was usually too wide.", "Coordinates of k are in the reciprocal axes of the conventional cell.", "The remaining notes are on the crystal's structure and ground state.", "The ground state's two gaps alone don't show whether spin–orbit coupling has inverted the bands.", "Without spin–orbit coupling, the gap in r²SCAN+rVV10 of a compound of Pb, Bi or Po can be far wider than the real one, as it is in PbTe and Bi₂Te₃.", "With spin–orbit coupling a gap in r²SCAN+rVV10 is usually too narrow, unless the bands are inverted, so it needn't be nearer the real one than the gap without."], "caution": "Some of these results are doubtful; see the notes after them.", "values": {"refractive_index_at_long_wavelengths": 4.09, "electronic_permittivity": 16.7, "refractive_index_at_589_nm": 6.68, "refractive_index_at_589_nm_by_polarisation": {"at 31° from c": 6.1, "along b": 6.93, "at 13° from a": 6.98}, "birefringence_at_long_wavelengths": 0.01, "birefringence_at_589_nm": 0.877, "abbe_number": null, "onset_of_direct_absorption_at_1_per_μm_eV": 1.38, "onset_above_band_gap_eV": 0.37, "onset_of_direct_absorption_at_10_per_μm_eV": 1.9, "direct_absorption_at_589_nm_per_μm": 30, "efficiency_of_an_ideal_solar_cell_0.5_μm_thick_by_direct_absorption_percent": 21.8}, "structure": {"cell": {"a": 7.68, "b": 13.301, "c": 8.305, "beta": 107.93}, "sites": [["Tl", "2a", 0, 0, 0], ["Tl", "4g", 0, 0.3283, 0], ["Bi", "4h", 0, 0.1656, 0.5], ["Sc", "2d", 0, 0.5, 0.5], ["Te", "4i", 0.2563, 0, 0.7178], ["Te", "8j", 0.2298, 0.3415, 0.7154]], "relaxed_in": "r²SCAN+rVV10", "starting_structure": "a calculated one from the Alexandria database"}, "ground_state": {"method": "r²SCAN+rVV10", "program": "dft", "energy_above_hull_meV_per_atom": 4, "magnetic_order": "none"}, "notes_on_the_results": {"notes": ["Spin–orbit coupling takes much of HSE06's gap, so this spectrum, which lacks it, may be far from the real one.", "Every transition is moved up by 0.22 eV, which makes the least direct gap 1.34 eV, as in HSE06. The band gap in HSE06 is 1.01 eV, and without phonons nothing is absorbed between the two.", "The transition across r²SCAN+rVV10's least direct gap, at a point near k = (0, 0.32, 0.5), is weak: its Kane energy 2|p|²/m is 0.96 eV, as a mean over polarisations. The first transition at that point whose mean Kane energy is 1 eV or more lies 0.30 eV higher.", "Some polarisation reaches 1 per μm at 1.35 eV, and at 1.51 eV all of them do, a spread of 0.16 eV. The first polarisation lies at 53° from c and the last at 18° from a, 73° apart.", "Up to 8 eV, the mean ε₂, smoothed by 0.1 eV, has a peak of 44 at 2.5 eV.", "Light of 589 nm lies above the direct gap, so the index there is the real part of a complex one, which we haven't tested and which can change fast with the wavelength. The mean index doesn't rise from 656 nm to 486, where it is 5.78 and 5.29, so it has no Abbe number.", "Sunlight (AM1.5G) offers 47.7 mA/cm² above the band gap of 1.01 eV, of which a film 500 nm thick on a mirror, with no reflection at its front, absorbs 33.3 by direct transitions. With only the radiative loss of a perfect absorber with that gap, a film's efficiency would be 21.8%. With so indirect a gap a real film also absorbs with a phonon's help, as silicon does, and could be far more efficient.", "Spin–orbit coupling, which is left out, narrows the least direct gap by 0.75 eV, and may move the onsets by as much. A solar cell's efficiency could be far from this one.", "Spin–orbit coupling may invert these bands, which would make this spectrum's edge false."]}, "run_times": {"this_property": ["HSE06 single point with band energies (12 atoms, 36 k-points, bands at 6 k-points): 49 s on 16 vCPUs (Intel Xeon).", "r²SCAN+rVV10 single point with independent-particle optics (12 atoms, 100 k-points, 163 bands, k·p interpolation between the k-points): 46 s on 16 vCPUs (Intel Xeon).", "r²SCAN+rVV10 single point with independent-particle optics (12 atoms, 100 k-points, 1 k-point for the optics, 26 empty bands): 24 s on 16 vCPUs (Intel Xeon).", "Together these used 32 vCPU-minutes."]}}